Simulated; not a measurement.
{"formula": "HoAu2In", "space_group": "Fm-3m", "property": "plasma frequency and Fermi velocity", "method": {"name": "r²SCAN", "program": "Our DFT code and BoltzTraP2 26.3.1", "known_error": "In our tests on 28 metals, its plasma frequencies missed the measured ones by 13% in the median and were mostly too high, most of all in the magnets Fe and FeSn, at 1.7 and 2.6 times the measured."}, "notes": ["BoltzTraP2 interpolated the bands from 560 irreducible k-points. The sums over the Fermi surface are at 300 K, without spin–orbit coupling. The plasma frequency is Drude's, unscreened. All electrons are taken to have one mean free path λ, which isn't calculated. Correlations that make electrons heavier are left out.", "The remaining notes are on the crystal's structure and ground state.", "Ho is calculated as trivalent, with its 4f electrons held in the core, so their moment and levels are left out. Its PAW file is pslibrary's, regenerated with an added f projector that was set by agreement with VASP.", "The ground state's values with spin–orbit coupling are our DFT code's without it, plus the changes that VASP finds in r²SCAN, since our DFT code can't add it with our PAW files that hold 4f electrons in the core."], "structure": {"cell": {"a": 6.913}, "sites": [["Ho", "4a", 0, 0, 0], ["Au", "8c", 0.25, 0.25, 0.25], ["In", "4b", 0.5, 0.5, 0.5]], "relaxed_in": "r²SCAN", "starting_structure": "a measured one from the Crystallography Open Database"}, "values": {"plasma_frequency_eV": 6.61, "rms_fermi_velocity_1e5_m_per_s": 9.53, "resistivity_times_mean_free_path_1e-16_ohm_m2": 11.4}, "ground_state": {"method": "r²SCAN", "program": "our DFT code", "energy_above_hull_meV_per_atom": 0, "magnetic_order_without_4f_moments": "none"}, "notes_on_the_results": {"notes": ["On their own k-mesh, these sums have 0.38 states per eV and atom at the Fermi level."]}, "run_times": {"this_property": ["Our DFT code, r²SCAN single point with band energies, 7 runs (4 atoms, 8×8×8 k-mesh): from 9 s (bands at 45 k-points) to 17 s (bands at 560 k-points) on 4 vCPUs (AMD EPYC), summing to 87 s.", "BoltzTraP2, band interpolation and Boltzmann transport, 4 runs (4 atoms, 4 bands): from 12 s (45 irreducible k-points) to 20 s (560 irreducible k-points) on 4 vCPUs (AMD EPYC), summing to 58 s.", "Together these used 9.7 vCPU-minutes."]}}